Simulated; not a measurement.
{"formula": "Ca8NiZn2", "space_group": "C2/m", "property": "magnetic moments under pressure", "method": {"name": "r²SCAN, from cells of slightly less and more volume with the shape and atoms relaxed, at 0 K", "program": "dft", "known_error": "In our tests of r²SCAN on three strongly magnetic metals, the net moment's fall with pressure was within 12% of the measured one in two of them, but three times too small in YFe₂, and in 29 crystals whose d ln m/d ln V was 1 or more, another meta-GGA found no magnetic order in half, and typically differed by a factor of two in the rest."}, "notes": ["The remaining notes are on the crystal's structure and ground state.", "r²SCAN can give a metal moments that are too large, or that the real one lacks, and can choose the wrong order."], "caution": "The crystal's structure or ground state is in some doubt; see the notes after the results.", "values": {"log_moment_slope_with_log_volume": -0.46, "hydrostatic_bulk_modulus_GPa": 21.2}, "structure": {"cell": {"a": 22.37, "b": 4.211, "c": 7.837, "beta": 91.87}, "sites": [["Ca", "4i", 0.1031, 0, 0.5225], ["Ca", "4i", 0.1239, 0, 0.0186], ["Ca", "4i", 0.2651, 0, 0.2952], ["Ca", "4i", 0.4936, 0, 0.7705], ["Ni", "2a", 0, 0, 0], ["Zn", "4i", 0.3375, 0, 0.6941]], "relaxed_in": "r²SCAN", "starting_structure": "a calculated one from the Alexandria database"}, "ground_state": {"method": "r²SCAN", "program": "dft", "energy_above_hull_meV_per_atom": 63, "magnetic_order": "ferromagnetic", "kind_of_order_is_decided_in_this_method": false}, "notes_on_the_results": {"notes": ["With 2% less and more volume (steps of 0.02 in ln V), and the shape and atoms relaxed, in the same magnetic order, the pressure changes by +0.44 and −0.41 GPa, which is a bulk modulus of 21.2 GPa. Each 1% of volume changes a by 0.53%, b by 0.14% and c by 0.34%, and the angles too.", "The integral of the spin density's size, which is 0.17 μB per atom, changes by +0.86% when squeezed and by −0.97% when stretched, so d ln m/d ln V is −0.46. The net moment changes by +0.015 and −0.007 μB per formula unit.", "The remaining notes are on the crystal's structure and ground state.", "The magnetic order is undecided, since no order with opposed spins was tried."]}, "run_times": {"this_property": ["r²SCAN relaxation in a fixed cell, 9 runs (11 atoms, 288 k-points, spin-polarised): from 90 s (2 steps) to 7.7 min (3 steps) on 16 vCPUs, summing to 29 min."]}}